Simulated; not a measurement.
{"formula": "Nb6InBi", "space_group": "Pm-3", "property": "magnetic ground state among collinear orders", "method": {"name": "r²SCAN", "program": "dft", "known_error": "On metals with no moment on V to Ni or in an f shell in our tests, it told rightly whether a magnet has a net moment or is an antiferromagnet in 4 of 7, gave moments to 7 of 18 that have no magnetic order, and made weak magnets' moments several times too large. Its competing phases and elements may have used any of our builds. Put on one zero, their energies agreed within 0.13 meV per atom in nine of ten, but about one magnetic run in fifty ended in another state."}, "notes": ["The moments are spins alone, and a site's is that within a sphere whose radius is about 0.4 of its atom's shortest bond.", "The values with spin–orbit coupling rest on a further run, with no atom moved and the spins started along c. All the others leave it out."], "caution": "Some of these results are doubtful; see the notes after them.", "structure": {"cell": {"a": 5.335}, "sites": [["Nb", "6f", 0.2496, 0, 0.5], ["In", "1a", 0, 0, 0], ["Bi", "1b", 0.5, 0.5, 0.5]], "relaxed_in": "r²SCAN", "starting_structure": "a calculated one, made by putting other elements into a structure from the Materials Project or the Crystallography Open Database and relaxing it with the learned potential PET-OMat"}, "values": {"magnetic_order": "ferromagnetic", "kind_of_order_is_decided_in_this_method": false, "net_moment_μB_per_formula_unit": 0.64, "magnetisation_T": 0.049, "site_moments_μB": {"Nb": 0.06}, "spin_polarisation_at_fermi_level_percent": -9, "with_spin_orbit": {"net_spin_moment_μB_per_formula_unit": 0.73}, "without_it_on_the_same_k_points": {"net_spin_moment_μB_per_formula_unit": 0.75}, "list_of_orders": [{"order": "parallel spins", "energy_meV_per_magnetic_atom": 0}, {"order": "no moments", "energy_meV_per_magnetic_atom": 0.6}]}, "ground_state": {"method": "r²SCAN", "program": "dft", "energy_above_hull_meV_per_atom": 22}, "notes_on_the_results": {"notes": ["By their coarse meshes of k-points, the list's energies can be several meV off.", "The polarisation is averaged over about 0.1 eV, and is negative since it favours the minority spin.", "The magnetic order is undecided, since the lowest states are too close to rank with confidence. One of them has no moments, and the values are for another. DFT often gives a metal weak moments that the real one lacks, so this one's may not be real.", "This is the lowest state found from seven collinear starts. The list's distances and energies, per Nb, are from rougher runs with fewer k-points, on the structure relaxed from parallel spins. With the two compared states relaxed and with the full k-points, the best other state lies 0.4 meV per Nb higher."]}}